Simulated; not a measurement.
{"formula": "MgAg2Al", "space_group": "Fm-3m", "property": "plasma frequency and Fermi velocity", "method": {"name": "r²SCAN", "program": "The DFT code and BoltzTraP2 26.3.1", "known_error": "In our tests on 28 metals, its plasma frequencies missed the measured ones by 13% in the median and were mostly too high, most of all in the magnets Fe and FeSn, at 1.7 and 2.6 times the measured."}, "notes": ["BoltzTraP2 interpolated the bands from 120 irreducible k-points. The sums over the Fermi surface are at 300 K, without spin–orbit coupling. The plasma frequency is Drude's, unscreened. All electrons are taken to have one mean free path λ, which isn't calculated. Correlations that make electrons heavier are left out."], "structure": {"cell": {"a": 6.459}, "sites": [["Mg", "4a", 0, 0, 0], ["Ag", "8c", 0.25, 0.25, 0.25], ["Al", "4b", 0.5, 0.5, 0.5]], "relaxed_in": "r²SCAN", "starting_structure": "a calculated one from the Open Quantum Materials Database"}, "values": {"plasma_frequency_eV": 7.64, "rms_fermi_velocity_1e5_m_per_s": 13.7, "resistivity_times_mean_free_path_1e-16_ohm_m2": 11.6}, "ground_state": {"method": "r²SCAN", "program": "dft", "energy_above_hull_meV_per_atom": 0, "magnetic_order": "none"}, "notes_on_the_results": {"notes": ["On their own k-mesh, these sums have 0.20 states per eV and atom at the Fermi level."]}, "run_times": {"this_property": ["r²SCAN single point with band energies, 3 runs (4 atoms, 9×9×9 k-mesh): from 6 s (bands at 47 k-points) to 9 s (bands at 320 k-points) on 4 vCPUs (AMD EPYC), summing to 22 s.", "BoltzTraP2, band interpolation and Boltzmann transport, 2 runs (4 atoms, 4 bands): 9 s (120 irreducible k-points) and 10 s (47 irreducible k-points) on 4 vCPUs (AMD EPYC).", "Together these used 2.7 vCPU-minutes."]}}